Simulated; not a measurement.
{"formula": "SrHfS3", "space_group": "Pnma", "property": "point defect", "of": {"defect": "F on S's site", "site": ["S", "4c", 0.4823, 0.25, 0.5941]}, "method": {"name": "r²SCAN supercell at one k-point, searched from several starting structures in PBEsol, corrected for its size, and set against HSE06's band edges", "program": "VASP 6.6.1, with our DFT code for the band edges and the permittivity, and pydefect 0.10.1 for the correction", "known_error": "Twenty donors' levels were 0.15 eV from measured ones on average, but the seven deeper than 0.1 eV were 0.4 off and the worst 1.4; formation energies were 0.5 eV off for Schottky and Frenkel pairs, nearly all in halides, and a like calculation of neutral oxygen vacancies was 0.8 eV off."}, "notes": ["Charges from +1 to −1 were calculated, in a supercell of 60 atoms whose images lie 9.8 Å apart. There, at one mean-value k-point, away from Γ, VASP relaxed twelve defect structures with PBEsol, and then, with r²SCAN, the best at each charge that the defect held. A relaxation stops, often at its first step in the second functional, once it is predicted to gain under 4 meV more in the first or 8 meV in the second, and that gain is counted. One that runs out of steps may have up to 50 meV left. The size correction (after Kumagai and Oba) uses a static permittivity of 36 to 40 by axis. Of two sites it is on the one that is lowest at a charge of +1, by 0.42 eV in PBEsol. Its other charges were started only there, and on another site its levels may differ.", "Only the nearest neighbours are listed, so longer bonds may be left out.", "The remaining notes are on the crystal's structure and ground state.", "The gap in r²SCAN is typically 20 to 30% too narrow, by our tests.", "With spin–orbit coupling a gap in r²SCAN is usually too narrow, so it needn't be nearer the real one than the gap without."], "caution": "Some of these results are doubtful; see the notes after them.", "values": {"host_band_gap_eV": 2.32, "stable_charges": [1, 0], "transition_levels": [{"charges": "+1/0", "above_valence_band_eV": 2.32, "below_conduction_band_eV": 0.0, "kind": "shallow donor"}], "formation_energy_with_fermi_level_at_valence_band_top_eV": {"+1": -1.34, "0": 0.97}, "formation_energy_with_fermi_level_in_mid_gap_eV": -0.18, "growth_for_these_energies": {"favours_the_defect": "most", "chemical_potentials_from_elements_at_0_K_eV": {"F": -4.92, "S": -2.04}, "in_equilibrium_with": ["solid SrS from the Materials Project", "solid SrF₂ from the Materials Project", "solid SrHf₃S₆ from our own calculations"]}}, "structure": {"cell": {"a": 7.088, "b": 9.746, "c": 6.741}, "sites": [["Sr", "4c", 0.0768, 0.25, 0.4768], ["Hf", "4a", 0, 0, 0], ["S", "4c", 0.4823, 0.25, 0.5941], ["S", "8d", 0.1981, 0.548, 0.694]], "relaxed_in": "r²SCAN", "starting_structure": "a calculated one from the Materials Project"}, "ground_state": {"method": "r²SCAN", "program": "our DFT code", "energy_above_hull_meV_per_atom": 7, "magnetic_order": "none"}, "notes_on_the_results": {"notes": ["Aligned by the mean electrostatic potential, HSE06's valence-band top lies 0.35 eV below r²SCAN's, and its conduction-band bottom 0.14 eV above r²SCAN's, whose gap is 1.83 eV with the supercell's settings. These values leave out spin–orbit coupling, which narrows the ground state's gap by 0.11 eV. Unless it is said below, a deep level stays put while those edges move, so its depth changes by that edge's shift.", "The level (+1/0) is shallow: no deeper state of its electron was found by a search that began in PBEsol, and a hydrogen-like model with a calculated band mass of 0.45 free-electron masses binds it by under 0.01 eV.", "At a charge of +1, it has 1 Hf at 2.09 Å and 2 Sr at 2.76 to 2.82 Å, where S had 2 Hf at 2.52 Å and 2 Sr at 2.97 Å (of which 1 Hf is now 3.26 Å away), and lies 0.5 Å off the site.", "At a charge of −1 the extra electrons spread widely from each of the search's usual starting structures that settled in PBEsol, whose conduction band lies too low. So four distorted starting structures were relaxed again at a k-point where that band lies 0.26 eV higher. None gave a settled structure with those electrons localised in the gap. A DX centre isn't ruled out.", "F₂ is taken as no richer than at 1000 K and 1 bar, and all else is at 0 K. With the Fermi level less than 1.34 eV above the valence-band top its energy is below zero, so it would form until it had pushed the Fermi level back.", "The remaining notes are on the crystal's structure and ground state.", "The crystal lies 7 meV per atom above another structure of this formula, one from OQMD in space group Pnma too but with its atoms arranged differently."]}, "run_times": {"this_property": ["Our DFT code, r²SCAN single point (20 atoms, 24 k-points): 33 s on 4 vCPUs (AMD EPYC).", "Our DFT code, HSE06 single point with band energies (20 atoms, 24 k-points, bands at 5 k-points): 4.3 min on 16 vCPUs (AMD EPYC).", "Our DFT code, r²SCAN single point with band energies (20 atoms, 54 k-points, bands at 4 k-points): 37 s on 4 vCPUs (AMD EPYC).", "Our DFT code, r²SCAN DFPT Γ-point phonons, permittivity and Born charges with their ground state (20 atoms, 36 k-points, further k-points of its own for the field's response): 3.1 min on 16 vCPUs (AMD EPYC).", "pydefect, finite-size charge corrections, 10 runs: 2 s each on 4 vCPUs (AMD EPYC), summing to 20 s.", "Its runs, timed or not, include those on the perfect crystal, and any on an element, but not those behind its hull of competing phases."]}}